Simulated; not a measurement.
{"formula": "Y2CuSi", "space_group": "P2_1/m", "property": "magnetic moments under pressure", "method": {"name": "r²SCAN, from cells of slightly less and more volume with the shape and atoms relaxed, at 0 K", "program": "dft", "known_error": "In our tests of r²SCAN on three strongly magnetic metals, the net moment's fall with pressure was within 12% of the measured one in two of them, but three times too small in YFe₂, and in 29 crystals whose d ln m/d ln V was 1 or more, another meta-GGA found no magnetic order in half, and typically differed by a factor of two in the rest."}, "notes": ["The remaining notes are on the crystal's structure and ground state.", "r²SCAN can give a metal moments that are too large, or that the real one lacks, and can choose the wrong order."], "values": {"log_moment_slope_with_log_volume": 0.33, "hydrostatic_bulk_modulus_GPa": 79.0}, "structure": {"cell": {"a": 5.871, "b": 4.09, "c": 7.79, "beta": 109.54}, "sites": [["Y", "2e", 0.2041, 0.25, 0.4143], ["Y", "2e", 0.2172, 0.25, 0.9396], ["Cu", "2e", 0.6133, 0.25, 0.7754], ["Si", "2e", 0.6448, 0.25, 0.2894]], "relaxed_in": "r²SCAN", "starting_structure": "a calculated one from the Alexandria database"}, "ground_state": {"method": "r²SCAN", "program": "dft", "energy_above_hull_meV_per_atom": 17, "magnetic_order": "ferromagnetic", "kind_of_order_is_decided_in_this_method": false}, "notes_on_the_results": {"notes": ["With 2% less and more volume (steps of 0.02 in ln V), and the shape and atoms relaxed, in the same magnetic order, the pressure changes by +1.65 and −1.51 GPa, which is a bulk modulus of 79.0 GPa. Each 1% of volume changes a by 0.33%, b by 0.25% and c by 0.43%, and the angles too.", "The integral of the spin density's size, which is 0.26 μB per atom, changes by −0.49% when squeezed and by +0.84% when stretched, so d ln m/d ln V is 0.33. The net moment changes by −0.001 and +0.005 μB per formula unit."]}, "run_times": {"this_property": ["r²SCAN relaxation in a fixed cell, 7 runs (8 atoms, 490 k-points, spin-polarised): from 13 s (1 step) to 1.7 min (3 steps) on 16 vCPUs, summing to 4.6 min."]}}